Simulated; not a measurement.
{"formula": "P2SeO7", "space_group": "Pa-3", "property": "lattice thermal conductivity", "of": {"temperature_K": 300}, "method": {"name": "harmonic phonons by finite displacements in r²SCAN", "program": "Our DFT code for the forces and phonopy 4.13 for the interpolation, with our own scripts for the force constants and sums", "known_error": "In our tests of r²SCAN, 11 of 136 crystals with a measured structure had an imaginary mode, and in 7 crystals whose lowest mode was at 20i to 73i cm⁻¹, VASP's lay within 9 cm⁻¹ of it."}, "notes": ["The remaining notes are on the crystal's structure and ground state.", "The gap in r²SCAN is typically 20 to 30% too narrow, by our tests."], "caution": "Some of these results are doubtful; see the notes after them.", "values": {"conductivity_W_per_m_K": null}, "structure": {"cell": {"a": 8.154}, "sites": [["P", "8c", 0.3876, 0.3876, 0.3876], ["Se", "4a", 0, 0, 0], ["O", "4b", 0.5, 0.5, 0.5], ["O", "24d", 0.0462, 0.7141, 0.3903]], "relaxed_in": "r²SCAN", "starting_structure": "a calculated one from the Open Quantum Materials Database"}, "ground_state": {"method": "r²SCAN", "program": "our DFT code", "energy_above_hull_meV_per_atom": 114, "magnetic_order": "none"}, "notes_on_the_results": {"notes": ["No conductivity was calculated, since the Boltzmann equation needs every phonon to be real.", "There are imaginary modes at 4 of the 4 wavevectors that were calculated. The lowest calculated mode is 153i cm⁻¹ at Γ. It has 59% of its kinetic energy on O and 34% on Se. O moves furthest. So the crystal would distort at 0 K, unless zero-point motion prevents it. Heat can make such a structure stable, which harmonic phonons can't show."]}, "run_times": {"this_property": ["Our DFT code, r²SCAN single point (40 atoms, 16 k-points): 18 s on 4 vCPUs (AMD EPYC).", "Our DFT code, r²SCAN single point, 48 runs: from 10 s (40 atoms, 16 k-points) to 31 s (80 atoms, 2×2×2 k-mesh) on 16 vCPUs, summing to 14 min.", "Our DFT code, r²SCAN DFPT permittivity and Born charges with their ground state (40 atoms, 3×3×3 k-mesh, further k-points of its own for the field's response): 21 s on 16 vCPUs (AMD EPYC).", "phonopy, phonon spectrum and thermal properties from given force constants (40 atoms): 9 s on 4 vCPUs (Intel Xeon).", "phonopy, phonon density of states from given force constants (40 atoms): 2 s on 4 vCPUs (Intel Xeon).", "Together these used 3.9 vCPU-hours."]}}